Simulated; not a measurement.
{"formula": "TlScSe2", "space_group": "R-3m", "property": "band gap", "method": {"name": "HSE06, without phonons or spin–orbit coupling, but for the values that name the coupling", "program": "dft", "known_error": "In our tests on 150 semiconductors to which it gave 1 to 4 eV, HSE06 missed the measured gap by 0.3 eV on average, and was up to about 1 eV too narrow in ionic ones."}, "notes": ["The change that spin–orbit coupling makes to the gap is from HSE06 made self-consistent with it.", "In our tests on 16 gaps under 4 eV, HSE06 with the coupling was 0.2 eV narrower than measured on average, and it can be 1 eV narrower in an ionic crystal.", "Coordinates of k are in the reciprocal axes of the conventional cell."], "structure": {"cell": {"a": 3.931, "c": 22.995}, "sites": [["Tl", "3a", 0, 0, 0], ["Sc", "3b", 0, 0, 0.5], ["Se", "6c", 0, 0, 0.232]], "relaxed_in": "r²SCAN+rVV10", "starting_structure": "a calculated one from the Materials Project"}, "values": {"band_gap_eV": 1.02, "gap_type": "indirect", "valence_top_at": "zone-boundary point k = (0, 0, 1.5)", "conduction_bottom_at": "zone-boundary point k = (0, 0.5, 1)", "least_direct_gap_eV": 1.94, "least_direct_gap_at": "zone-boundary point k = (0, 0, 1.5)", "band_gap_with_spin_orbit_eV": 0.88, "least_direct_gap_with_spin_orbit_eV": 1.87}, "ground_state": {"method": "r²SCAN+rVV10", "program": "dft", "energy_above_hull_meV_per_atom": 0, "band_gap_eV": 0.8, "band_gap_with_spin_orbit_eV": 0.69, "magnetic_order": "none"}, "run_times": {"this_property": ["HSE06 single point with band energies, 2 runs (4 atoms): 5 s (49 k-points, bands at 2 k-points) and 15 s (196 k-points, bands at 3 k-points) on 16 vCPUs (AMD EPYC).", "HSE06+SOC single point with band energies (4 atoms, 49 k-points, bands at 2 k-points): 20 s on 16 vCPUs (AMD EPYC).", "Together these used 11 vCPU-minutes."]}}